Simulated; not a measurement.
{"material": "amorphous HfO₂", "defect": "Be in place of Hf", "method": "These results are calculated by density functional theory, in the hybrid HSE06 unless a key names another functional. The film is modelled by 6 periodic cells, with no surface, which were chosen from 12 for a low energy and a wide gap. First the learned potential PET-MAD-S 1.6 quenched them from the melt at about 70 K/ps, with springs to keep hot anions from pairing. r²SCAN then aged each by keeping whichever of over 100 local disturbances lowered it, and r²SCAN+rVV10 relaxed it to zero stress. Plain r²SCAN then relaxed its atoms once more. Each site is a random Hf atom of a cell. The film only relaxes about the defect, and isn't melted or annealed with it, so an impurity that was there during growth may be bonded otherwise. Our plane-wave PAW DFT code relaxed each charge at fixed volume and spin, first in r²SCAN (500 eV) from distorted starts and from the neighbouring charges' structures, and then in HSE06 (450 eV) from the best of those, at Γ. Spin–orbit coupling and zero-point motion are left out. Charged cells have Kumagai and Oba's correction, and vertical levels that of Gake et al., both in our own code, with the film's dielectric constants from perturbation theory in r²SCAN, at Γ in one to three of its cells.", "known_error": "In our tests, mostly on vacancies, H and main-group guests in oxides and nitrides, a site's thermodynamic level in HSE06 moved by 0.05 eV in VASP at the same structures (root mean square), by 0.2 in a cell four times as large, and by 0.2 with 60% more starts, which moved a mean of six sites by 0.1. Most hardly moved, and a few by 1 eV or more. Those starts moved HSE06's vertical levels by 0.4 eV, and formation energies in both HSE06 and r²SCAN by 0.2, apart from two sites in Si₃N₄. Where we compared them, HSE06's gaps of such cells lay from about 1.5 eV under measured ones (SiO₂ and AlN) to about 1 over (Nb₂O₅), so whether a level near an edge is in a real film's gap isn't settled.", "check_against_measurements": "In HSE06, eleven vertical levels in amorphous oxides were 0.9 eV from measured absorption, photoemission and detrapping energies (root mean square), which misses our bar of 0.6, though an absorption also has the attraction that these leave out. The error in a change was 1.2 eV, against 2.1 for predicting none. HSE06's thermodynamic levels in two silicate glasses failed against redox potentials in melts: under 80% of pairs were in order, and changes were worse than predicting none. A melt compensates each charge and these cells don't, and the errors follow the defect's charge, by about 1 eV for each unit.", "definitions": "A level is the Fermi level at which two relaxed charges are equal in energy, whatever barrier lies between them. A vertical level keeps the atoms of its first charge, and has no attraction between electron and hole. Each method's edges are its own highest filled and lowest empty levels of the same cell with nothing added. They can be tail states, and they and the film's own traps can lie on the miscoordinated atoms that a fast quench leaves. U is the level at which a charge gains an electron less that at which it loses one. It is given only at sites where every carrier is on or beside the defect, and the spin on the Be changes in both steps with no bond between anions made or broken, so its mean needn't be the difference of the mean levels. A carrier counts as spread if under about half of it lies in a sphere of 15 atoms' volume. So small a cell can't hold a shallow, hydrogen-like state. A state with no unpaired electron is spin-restricted. Each method has its own state of each charge, which is the lowest that it found, except that one with a spread carrier has to be 0.7 eV lower to count, and one with a carrier trapped elsewhere 0.5 eV. Charges that weren't tried can be lower, as the film itself can trap further carriers. A bond is any contact within 0.45 Å of the covalent radii's sum that no third atom bridges at over 80°. Formation energies have the Fermi level at the method's own valence edge, and exchange atoms with hcp Be and hcp Hf. They leave out what the glass itself gained, where undoing the defect shows a gain. If the Be held all the change, its formal valence would be the charge plus 4. An atom's spin or share is that in its Voronoi cell.", "charges_tried": ["0", "−1", "−2"], "site": "1 of 6", "place_angstrom": [6.33, 8.5, 3.11], "bonds_of_the_Hf_that_was_there_in_r2scan": "O at 2.07, O at 2.16, O at 2.17, O at 2.19, O at 2.22, O at 2.24, O at 2.27, O at 2.42 Å", "the_host_cells_atoms_by_number_of_bonds_in_r2scan": {"Hf": {"6": 14, "7": 14, "8": 8}, "O": {"2": 1, "3": 41, "4": 29, "5": 1}}, "structure_before_relaxing_made_from_the_r2scan_host": {"lattice_angstrom": [[10.566, 0.143, -0.157], [0.142, 10.863, -0.103], [-0.16, -0.101, 11.085]], "positions_angstrom": {"Hf1": [2.83, 9.88, 4.2], "Hf2": [1.1, 7.46, 5.82], "Hf3": [1.39, 3.92, 6.67], "Hf4": [3.85, 0.9, 6.82], "Hf5": [7.63, 8.93, 0.02], "Hf6": [0.51, 0.97, 2.54], "Hf7": [5.43, 5.91, 0.82], "Hf8": [6.88, 2.79, 9.57], "Hf9": [0.2, 3.37, 9.79], "Hf10": [7.76, 5.95, 9.0], "Hf11": [4.7, 8.28, 9.58], "Hf12": [6.27, 1.46, 5.02], "Hf13": [2.4, 4.17, 1.29], "Hf14": [4.3, 10.54, 1.34], "Hf15": [9.91, 8.02, 3.05], "Hf16": [9.15, 10.54, 5.29], "Hf17": [3.37, 2.3, 9.87], "Hf18": [4.66, 7.24, 6.59], "Hf19": [7.89, 0.35, 2.36], "Hf20": [9.37, 0.56, 10.02], "Hf21": [6.86, 10.21, 8.13], "Hf22": [10.09, 8.23, 8.78], "Hf23": [8.76, 3.55, 6.16], "Hf24": [0.06, 4.59, 3.46], "Hf25": [2.98, 2.38, 4.25], "Hf26": [1.3, 10.69, 7.79], "Hf27": [5.25, 2.62, 1.64], "Hf28": [8.43, 3.65, 1.19], "Hf29": [0.07, 6.25, 0.44], "Hf30": [7.87, 7.48, 5.91], "Hf31": [2.57, 5.91, 9.0], "Hf32": [5.49, 4.24, 6.86], "Hf33": [1.37, 9.25, 11.39], "Hf34": [6.95, 5.21, 3.91], "Hf35": [3.57, 5.76, 3.68], "O36": [3.37, 9.23, 10.92], "O37": [9.57, 8.49, 5.09], "O38": [4.22, 0.54, 4.81], "O39": [8.63, 4.25, 3.15], "O40": [2.27, 2.12, 6.36], "O41": [9.65, 5.28, 9.69], "O42": [1.65, 5.54, 2.61], "O43": [7.63, 1.1, 8.89], "O44": [7.4, 4.0, 7.93], "O45": [3.64, 5.94, 1.58], "O46": [0.39, 12.24, 8.94], "O47": [6.81, 3.52, 5.24], "O48": [5.11, 5.43, 5.17], "O49": [10.19, 3.73, 7.6], "O50": [8.99, 2.66, 10.37], "O51": [10.46, 3.65, 5.08], "O52": [4.62, 2.68, 5.79], "O53": [3.1, 7.26, 5.18], "O54": [4.35, 1.15, 11.2], "O55": [5.33, 8.9, 7.7], "O56": [0.48, 11.11, 0.58], "O57": [2.15, -0.59, 2.12], "O58": [1.9, 2.61, -0.04], "O59": [2.14, 3.74, 8.69], "O60": [1.23, 8.68, 4.12], "O61": [7.28, 10.46, 4.15], "O62": [7.04, 4.73, 10.56], "O63": [3.84, 1.41, 2.5], "O64": [6.16, 7.8, 1.01], "O65": [2.97, 0.69, 8.67], "O66": [1.38, 2.88, 2.81], "O67": [6.01, 9.84, 10.01], "O68": [10.43, 4.32, 0.96], "O69": [8.49, 10.78, 0.35], "O70": [8.93, 7.05, 7.67], "O71": [0.64, 8.7, 7.35], "O72": [0.51, 8.13, 1.46], "O73": [8.61, 9.6, 9.19], "O74": [5.5, 6.5, 3.01], "O75": [8.98, 7.48, 10.52], "O76": [10.68, 6.4, 4.44], "O77": [6.57, 1.85, 3.04], "O78": [4.28, 3.85, 0.23], "O79": [2.4, 4.37, 4.91], "O80": [1.57, 5.08, 10.73], "O81": [3.95, 5.31, 7.51], "O82": [3.97, 3.81, 2.96], "O83": [7.83, 7.12, 3.82], "O84": [8.25, 5.44, 5.61], "O85": [5.99, 8.08, 5.23], "O86": [9.84, 10.76, 3.3], "O87": [0.06, 11.17, 6.43], "O88": [6.11, -0.6, 1.78], "O89": [9.62, 6.34, 2.04], "O90": [6.39, 6.3, 7.3], "O91": [4.21, 6.37, 10.19], "O92": [3.28, 7.69, 8.19], "O93": [6.61, 7.43, 9.67], "O94": [6.91, 2.36, 0.45], "O95": [5.85, 0.65, 6.95], "O96": [9.22, 1.97, 2.02], "O97": [1.09, 7.4, 10.07], "O98": [8.2, 1.56, 5.74], "O99": [6.47, 4.42, 1.95], "O100": [8.0, 9.49, 6.66], "O101": [0.52, 9.84, 9.56], "O102": [8.29, 8.94, 2.13], "O103": [1.32, 5.94, 7.26], "O104": [1.69, 0.76, 4.18], "O105": [2.78, 10.13, 6.31], "O106": [4.37, 9.18, 3.05], "O107": [5.03, 2.86, 8.65], "Be108": [6.33, 8.5, 3.11]}}, "gap_in_hse06_ev": 5.63, "gap_in_r2scan_ev": 4.49, "levels": [{"charges": "0/−1", "above_valence_edge_in_hse06_ev": 2.33, "below_conduction_edge_in_hse06_ev": 3.3, "above_valence_edge_in_r2scan_ev": 1.29, "notes_on_hse06": ["Here the spin changes on the atoms beside the Be, and hardly on the Be itself."]}, {"charges": "−1/−2", "above_valence_edge_in_hse06_ev": 1.15, "below_conduction_edge_in_hse06_ev": 4.48, "above_valence_edge_in_r2scan_ev": 0.47, "notes_on_hse06": ["Here the spin changes on the atoms beside the Be, and hardly on the Be itself."]}, {"charges": "0/−2", "above_valence_edge_in_hse06_ev": 1.74, "below_conduction_edge_in_hse06_ev": 3.89, "above_valence_edge_in_r2scan_ev": 0.88}], "vertical_levels": [{"from_charge": "−1", "to_charge": "−2", "above_valence_edge_in_hse06_ev": 3.58, "below_conduction_edge_in_hse06_ev": 2.06}], "states_in_hse06": [{"charge": "0", "unpaired_electrons": 0, "carriers": "on or beside the defect", "lowest_of_the_charges_tried_at_fermi_levels": "below 1.74 eV", "formation_energy_in_r2scan_ev": 8.07, "bonds_of_the_added_Be": "O at 1.53, O at 1.54, O at 1.64 Å", "new_bonds_between_anions": ["O45–O74 at 1.44 Å"], "other_minima": [{"uncorrected_energy_over_this_in_hse06_ev": 0.18, "unpaired_electrons": 0}, {"uncorrected_energy_over_this_in_hse06_ev": 0.87, "unpaired_electrons": 2, "carriers": "some trapped elsewhere in the film"}], "unpaired_electrons_tried_in_either_method": [0, 2], "starts": {"HSE06": 3, "r²SCAN": 24}, "largest_force_ev_per_angstrom": 0.029, "relaxed_positions_of_atoms_that_moved_over_0.15_angstrom": {"Hf5": [7.67, 9.01, 0.18], "Hf7": [5.67, 5.91, 0.34], "Hf13": [2.33, 4.0, 1.27], "Hf35": [3.47, 5.71, 3.84], "O42": [1.81, 5.54, 2.48], "O45": [4.33, 6.47, 2.04], "O61": [7.37, 10.68, 4.22], "O64": [6.12, 7.79, 0.71], "O67": [6.1, 9.68, 9.97], "O74": [5.25, 6.74, 3.11], "O75": [8.8, 7.4, 10.46], "O85": [5.83, 8.09, 5.22], "O88": [6.16, -0.46, 1.62], "O90": [6.45, 6.28, 7.1], "O91": [3.84, 6.41, 10.45], "O93": [6.15, 6.74, 9.57], "O99": [6.46, 4.59, 1.91], "O102": [8.45, 9.04, 2.06], "Be108": [5.39, 8.24, 3.75]}}, {"charge": "−1", "unpaired_electrons": 1, "carriers": "on or beside the defect", "formation_energy_in_r2scan_ev": 9.36, "correction_included_in_hse06_ev": 0.44, "bonds_of_the_added_Be": "O at 1.53, O at 1.55, O at 1.56 Å", "atoms_with_most_spin": [{"atom": "O45", "spin": 0.53, "from_the_added_atom_angstrom": 2.4, "bonds": "Hf at 2.09, Hf at 2.11, Hf at 2.72 Å"}, {"atom": "O74", "spin": 0.43, "from_the_added_atom_angstrom": 1.6, "bonds": "Be at 1.55, Hf at 2.11, Hf at 2.19 Å"}], "other_minima": [{"uncorrected_energy_over_this_in_hse06_ev": -0.2, "unpaired_electrons": 1, "carriers": "some trapped elsewhere in the film"}, {"uncorrected_energy_over_this_in_hse06_ev": 0.34, "unpaired_electrons": 1}], "unpaired_electrons_tried_in_either_method": [1], "starts": {"HSE06": 4, "r²SCAN": 13}, "largest_force_ev_per_angstrom": 0.019, "relaxed_positions_of_atoms_that_moved_over_0.15_angstrom": {"Hf7": [5.61, 5.93, 0.47], "Hf30": [8.0, 7.6, 5.77], "O37": [9.66, 8.62, 5.02], "O45": [4.0, 6.21, 1.77], "O61": [7.42, 10.71, 4.21], "O64": [6.01, 7.84, 1.12], "O70": [8.73, 7.14, 7.7], "O74": [5.38, 6.65, 3.25], "O81": [3.71, 5.15, 7.41], "O83": [8.01, 7.06, 3.79], "O84": [8.16, 5.52, 5.74], "O85": [6.1, 7.84, 5.49], "O88": [6.14, -0.42, 1.63], "O90": [6.1, 6.04, 7.67], "O91": [4.06, 6.33, 10.19], "O93": [6.46, 7.18, 9.99], "O98": [8.24, 1.66, 5.86], "O99": [6.47, 4.59, 1.95], "O102": [8.46, 9.05, 2.01], "O106": [4.33, 9.13, 2.87], "Be108": [5.32, 8.02, 2.51]}}, {"charge": "−2", "unpaired_electrons": 0, "lowest_of_the_charges_tried_at_fermi_levels": "above 1.74 eV", "formation_energy_in_r2scan_ev": 9.83, "correction_included_in_hse06_ev": 0.98, "bonds_of_the_added_Be": "O at 1.57, O at 1.57, O at 1.59 Å", "other_minima": [{"uncorrected_energy_over_this_in_hse06_ev": 0.24, "unpaired_electrons": 0}], "unpaired_electrons_tried_in_either_method": [0], "starts": {"HSE06": 2, "r²SCAN": 9}, "largest_force_ev_per_angstrom": 0.015, "relaxed_positions_of_atoms_that_moved_over_0.15_angstrom": {"Hf14": [4.4, 10.4, 1.4], "O61": [7.4, 10.67, 4.2], "O64": [5.85, 7.92, 0.64], "O88": [6.18, -0.44, 1.62], "O93": [6.72, 7.48, 9.56], "O102": [8.42, 8.99, 1.98], "Be108": [5.45, 8.05, 3.7]}}]}